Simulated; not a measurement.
{"property": "formation energy and charge levels of a defect in a 2D semiconductor or insulator", "host": "monolayer MoTe₂ (2H)", "formula": "MoTe2", "defect": "the atoms of PH on a site of Te", "symbol": "PH_Te", "series": ["Groups on a site of Te, in monolayer MoTe₂, with what is put in changing", "Monolayers with PH on the site of an anion, with the host changing"], "method": "Plane-wave PAW DFT in our DFT code, on a free-standing monolayer that repeats only in its plane, with no symmetry and no vibrations. r²SCAN+rVV10 made 85 rough relaxations in a cell of 36 sites at one k-point, from different sites, remade bonds, random moves and net spins, and from the lowest neutral shapes among 120 relaxations in a learned potential. The search had no starts from the learned potential PET-MAD. In 3,051 other cases its starts gave a neutral form over 0.1 eV (4% of a typical gap) below the other first starts' in 1.0%, and such a form of another defect in 2.4%. That test covered only neutral states. r²SCAN+rVV10 relaxed the lowest few at each charge in the main cell of 108 sites at Γ, and HSE06, which has no dispersion here, relaxed the lowest few of those, and each charge's shape at the next. r²SCAN+rVV10 also tried HSE06's lowest. rev-vdW-DF2 relaxed only r²SCAN+rVV10's lowest, or failing that HSE06's. Each of these three functionals has its own lattice, which is held. Forces were brought under 0.025 eV/Å. The charges from −2 to +2 were tried. The screened hybrid is a single point on HSE06's structure. It is r²SCAN with a share of exact exchange that follows the sheet's calculated screening, from 5% at short range to 100% at long range. Spin–orbit coupling is only in the values that name it, which are single points with any moment along the normal. Each listed charge's lowest state in the main cell was tested by our DFT code's search for lower electronic states. A charged cell is corrected to a lone defect by our own form of the dielectric-slab correction (after Komsa and others, Phys. Rev. X 4, 031044), with r²SCAN+rVV10's static polarisabilities and the far atoms' potentials.", "lab_check_and_known_error": "This kind missed its lab check for levels, sites and ionisation energies, and passed it for the type of doping. The levels were measured by tunnelling in Mo and W dichalcogenides on substrates, while these sheets are free, and are themselves uncertain by 0.1 to 0.35 eV. With spin–orbit shifts added, HSE06's one-electron levels missed 21 measured depths by 0.30 eV on average (14% of the gap, against a mark of 10%), mostly by being shallower, and ordered 87% of clearly different pairs rightly. Its charge transition levels missed 12 by 0.29 eV (15%), the screened hybrid's by 0.27 (14%), and both ordered only 55% rightly. HSE06 had the measured type of doping in 24 of 26 cases, and the site, shape or spin in 10 of 14, some of them measured on thicker crystals, and two hosts' ionisation energies missed by 3% on average. Before doubtful measurements were set aside those were 25 of 29, 10 of 15 and, for three hosts, 6%. No formation energy was checked against a measurement. In r²SCAN+rVV10, and mostly in Mo and W dichalcogenides, a cell about twice as large moved formation energies and levels by 0.02 eV on average (under 1% of the mean energy or gap), though a shallow carrier's can move by 0.2. In that functional VASP repeated 49 formation energies to 0.02 eV on average (0.7% of their mean size), and 99 levels to under 0.01 eV (0.3% of the gap). In 59 cases from across this kind, a search with three times the starts found an HSE06 state that was over 0.1 eV lower (4% of a typical gap) at 10 of 195 charges, by up to 0.85 eV, though at none in a Mo or W dichalcogenide.", "definitions": "A defect counts as named while its guests stay near their sites and no other atom leaves its own by most of a bond. Other defects of the same atoms, such as swaps, weren't searched in full. Charge transition levels are thermodynamic, between the lowest shapes and spins found at each charge, and include the weakly screened energy of charging a sheet in vacuum. Of the band gaps, only the screened hybrid's and G₀W₀'s have that energy too, so a level just beyond another method's edge (a negative depth) can be inside a free sheet's gap. The screened hybrid's depths can be a few tenths of an eV too large, as its gap is mostly wider than G₀W₀'s and lacks spin–orbit coupling. A substrate or a dielectric would narrow the gap, and make donors and acceptors shallower. A carrier spreads over the cell if its mean weight on the outer half of the atoms is over 60% of that on all. A charge that is only such a carrier isn't counted, and a method that doesn't hold a charge has no value for its levels. A defect that is positive at mid-gap acts as a donor, and one that is negative as an acceptor, while a neutral one may still be a deep trap. There two charges are given where a level lies within 0.1 eV, and a neutral defect's spread carrier counts as given up. The screening length is 2π times the in-plane polarisability. One-electron levels are Kohn–Sham eigenvalues above that method's valence band, aligned by the far atoms with no charge correction. They're among the ten bands on either side of the last filled one, less those that spread over the cell. Without spin or spin–orbit coupling each holds two electrons. HSE06's solid reservoirs have r²SCAN+rVV10's cells, which are scaled to its own minimum unless they hold layers, chains or molecules. In a limit that is rich in one of the host's elements, the monolayer sets the other's, and no further compound is considered. A method in which the monolayer is unstable against its elements has no such limits. Heights count from the bent sheet, and nearest atoms are in Å from the defect's middle, with z along the normal. Moments are Hirshfeld's. A small v is a vacancy.", "notes": ["In r²SCAN+rVV10 the level to the charge +2 lies well inside the valence band, and isn't listed.", "In r²SCAN+rVV10 the level to the charge +1 lies well inside the valence band, and isn't listed.", "In r²SCAN+rVV10 the level to the charge -1 lies well inside the conduction band, and isn't listed.", "At the charge -2, r²SCAN+rVV10 didn't hold a further electron at the defect."], "host_values": {"lattice_constants_Å": {"HSE06": [3.512], "r²SCAN+rVV10": [3.54], "rev-vdW-DF2": [3.538]}, "bonds_in_HSE06_Å": {"Mo–Te": [2.7]}, "band_gap_eV": {"HSE06": 1.57, "screened hybrid": 1.9, "r²SCAN+rVV10": 1.17, "rev-vdW-DF2": 1.11, "r²SCAN+rVV10 with spin–orbit coupling": 1.04, "G₀W₀ from r²SCAN, on HSE06's structure": 1.67}, "valence_band_from_the_vacuum_eV": {"HSE06": -5.22, "screened hybrid": -5.4, "r²SCAN+rVV10": -5.08, "rev-vdW-DF2": -5.08, "r²SCAN+rVV10 with spin–orbit coupling": -4.95}, "static_screening_length_in_r²SCAN+rVV10_Å": 67.6, "carriers_trapped_by_the_perfect_sheet": {"about": "In the same cells and methods, the sheet with no defect was searched for a pair of holes or of electrons that traps itself, from joined atoms and broken bonds, and in HSE06 for a single carrier, from a few distortions. A positive depth means that they are lower trapped than in the band, and a negative one that the state is metastable. No barrier to trapping was calculated, and none of this was checked against a measurement.", "states": [{"carriers": "an electron", "structure_in_HSE06": "No bond is made or broken. The largest moment is 0.78 μB, on Mo.", "transition": "(0/-1)", "below_the_conduction_band_eV": {"HSE06": -0.06, "screened hybrid": 0.02}}, {"carriers": "two electrons", "structure_in_HSE06": "No bond is made or broken. The largest moment is 0.80 μB, on Mo.", "transition": "(0/-2)", "below_the_conduction_band_eV": {"HSE06": -0.33, "screened hybrid": -0.24}}]}, "formation_energy_eV_per_formula_unit": {"HSE06": -1.0, "r²SCAN+rVV10": -0.66, "rev-vdW-DF2": -0.53}}, "formation_energy_when_neutral_eV": {"from black P, H₂ gas and solid Te (P3_121)": {"HSE06": -0.4, "r²SCAN+rVV10": -0.4, "rev-vdW-DF2": -0.37}, "on the two limits": "They are lower bounds, since a guest's own compounds with the host's elements may form first, which can raise them by several eV.", "Mo-rich, with P from black P and H from H₂ gas": {"HSE06": -0.9, "r²SCAN+rVV10": -0.73, "rev-vdW-DF2": -0.63}, "Te-rich, with P from black P and H from H₂ gas": {"HSE06": -0.4, "r²SCAN+rVV10": -0.4, "rev-vdW-DF2": -0.37}}, "charge_with_the_Fermi_level_at_mid_gap": {"HSE06": "0", "screened hybrid": "0", "r²SCAN+rVV10": "0", "rev-vdW-DF2": "0"}, "charges_stable_within_the_gap": {"HSE06": [0], "screened hybrid": [0]}, "charge_transition_levels": [], "agreement_of_the_methods": "HSE06, r²SCAN+rVV10 and rev-vdW-DF2 agree on the sign of the formation energy from the elements, and span 0.03 eV, or 8% of the largest. HSE06, screened hybrid, r²SCAN+rVV10 and rev-vdW-DF2 agree on its charge at mid-gap.", "states": [{"charge": 0, "method": "HSE06", "net_spin_μB": 0, "structure": "One P lies 0.53 Å inwards from a site of Te, with 1 H at 1.42 Å and 3 Mo at 2.39 Å. One H lies 0.88 Å outwards from a site of Te, with 1 P at 1.42 Å.", "Bader_charges_e": ["P +0.01", "H -0.51"], "one_electron_levels_in_the_gap_eV": {"HSE06": [], "r²SCAN+rVV10 with spin–orbit coupling": []}, "nearest_atoms": ["P 0.00 0.00 1.20", "H 0.00 0.00 2.61", "Mo 0.00 -2.02 -0.10", "Mo -1.75 1.01 -0.10", "Mo 1.75 1.01 -0.10", "Te 0.00 0.00 -1.92", "Te 3.45 0.00 1.74", "Te -1.73 -2.99 1.74", "Te -1.73 2.99 1.74", "Te 1.73 -2.99 1.74", "Te 1.73 2.99 1.74", "Te -3.45 0.00 1.74"]}], "lowest_neutral_shapes_of_the_search": [{"method": "r²SCAN+rVV10, roughly, in the small cell", "above_the_lowest_eV": 0.0, "net_spin_μB": 0, "structure": "One P lies 0.52 Å inwards from a site of Te, with 1 H at 1.42 Å and 3 Mo at 2.41 Å. One H lies 0.90 Å outwards from a site of Te, with 1 P at 1.42 Å."}, {"method": "r²SCAN+rVV10, roughly, in the small cell", "above_the_lowest_eV": 0.85, "net_spin_μB": 0, "structure": "One P lies 0.31 Å inwards and 0.05 Å sideways from a site of Te, with 3 Mo at 2.44 and 2.46 (×2) Å. One H lies in the sheet's middle plane, in a hollow, with 3 Mo at 1.94 (×2) and 2.04 Å."}, {"method": "r²SCAN+rVV10, roughly, in the small cell", "above_the_lowest_eV": 1.08, "net_spin_μB": 0, "structure": "One P lies 0.28 Å inwards and 0.22 Å sideways from a site of Te, with 1 H at 1.52 Å and 3 Mo at 2.42 (×2) and 2.61 Å. One H lies 1.27 Å sideways from a site of Te, with 1 P at 1.52 Å and 1 Mo at 1.87 Å."}], "run_times": ["r²SCAN+rVV10 single point in our DFT code (36 atoms): 14 s on 4 vCPUs (AMD EPYC).", "r²SCAN+rVV10 rough relaxations of the search, up to eight in turn, in our DFT code, 19 runs (37 atoms): 38 to 1,189 s each on 4 vCPUs (AMD EPYC 9755).", "relaxations with a learned potential, and not DFT (37 atoms): 3 s on one shared H100.", "r²SCAN+rVV10 single point in our DFT code, 3 runs (108 to 109 atoms): 46 to 162 s each on 16 vCPUs (AMD EPYC, AMD EPYC 9755).", "r²SCAN+rVV10 relaxation in our DFT code, 13 runs (109 atoms): 173 to 674 s each on 16 vCPUs (AMD EPYC 9755).", "HSE06 single point in our DFT code (108 atoms): 408 s on 16 vCPUs (AMD EPYC).", "HSE06 relaxation in our DFT code (109 atoms): 15 s on one H100.", "HSE06 search for a lower electronic state in our DFT code (109 atoms): 92 s on one H100.", "r²SCAN+rVV10 search for a lower electronic state in our DFT code (109 atoms): 1,312 s on 16 vCPUs (AMD EPYC 9755).", "screened hybrid single point in our DFT code (108 atoms): 43 s on one H200.", "screened hybrid single point with a search for a lower electronic state in our DFT code (109 atoms): 68 s on one H100.", "rev-vdW-DF2 single point in our DFT code (108 atoms): 52 s on 16 vCPUs (AMD EPYC).", "rev-vdW-DF2 relaxation with a search for a lower electronic state in our DFT code (109 atoms): 138 s on 16 vCPUs (Intel Xeon 6975P-C).", "r²SCAN+rVV10 spin–orbit single point in our DFT code (108 atoms): 17 s on one H100.", "r²SCAN+rVV10 spin–orbit single point with a search for a lower electronic state in our DFT code (109 atoms): 27 s on one H100."]}